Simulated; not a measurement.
{"formula": "Pt2VGe", "space_group": "Pmma", "property": "magnetic ordering temperature, exchange couplings and magnons", "method": {"name": "r²SCAN linear response, with a classical Monte Carlo", "program": "The DFT code and UppASD 6.0.2"}, "notes": ["The spins are turned slightly, with all the electrons free to relax, and the energy is mapped on E = −Σ J e·e over pairs of unit vectors, so a positive J favours parallel spins.", "The Curie–Weiss temperature is much rougher than an ordering temperature, and can have the wrong sign where couplings compete.", "A coupling's neighbours are the number of such pairs that an atom of its first site has, on average.", "The values leave out spin–orbit coupling."], "caution": "Some of these results are doubtful; see the notes after them.", "values": {"neel_temperature_K": 461, "mean_field_temperature_K": 708, "curie_weiss_temperature_K": -773, "model_keeps_the_order": true, "magnon_bandwidth_meV": 261, "fastest_magnon_speed_km_per_s": 120, "slowest_magnon_speed_km_per_s": 81, "mean_spins_with_what_they_induce_μB": {"V": 1.41}, "chief_couplings": [{"pair": "V–V", "distance_Å": 2.8, "neighbours": 2, "spins": "opposed", "J_meV": -68.0}, {"pair": "V–V", "distance_Å": 3.71, "neighbours": 2, "spins": "parallel", "J_meV": -0.19}, {"pair": "V–V", "distance_Å": 4.65, "neighbours": 4, "spins": "opposed", "J_meV": -4.1}, {"pair": "V–V", "distance_Å": 5.61, "neighbours": 2, "spins": "parallel", "J_meV": -6.4}, {"pair": "V–V", "distance_Å": 6.15, "neighbours": 2, "spins": "opposed", "J_meV": -8.9}, {"pair": "V–V", "distance_Å": 6.3, "neighbours": 2, "spins": "opposed", "J_meV": -4.2}, {"pair": "V–V", "distance_Å": 6.9, "neighbours": 4, "spins": "parallel", "J_meV": -1.1}]}, "structure": {"cell": {"a": 7.16, "b": 2.804, "c": 6.147}, "sites": [["Pt", "4i", 0.0572, 0, 0.2194], ["V", "2f", 0.25, 0.5, 0.922], ["Ge", "2e", 0.25, 0, 0.5601]], "relaxed_in": "r²SCAN", "starting_structure": "a calculated one from the Alexandria database"}, "ground_state": {"method": "r²SCAN", "program": "dft", "energy_above_hull_meV_per_atom": 61, "magnetic_order": "antiferromagnetic"}, "notes_on_the_results": {"notes": ["In this calculation it is a metal.", "All of one atom's couplings add up to: V +183 meV. In such a sum each counts as positive where it favours this order. The model fades them out between 12 and 24 Å, and each sum is of the faded ones, though the chief couplings are given whole. In the model, parallel spins lie 191 meV per spin above this order, with the structure held.", "In the model this order is stable against every small turn, so no spiral, canting or other order lies lower.", "The magnons are from linear spin-wave theory without anisotropy. The higher magnons would be broadened by the electrons' spin flips.", "The response is on a k-mesh of 384 points, with a smearing of 0.1 eV.", "A metal's distant couplings converge slowly. In our test on 142 metals of up to 16 atoms, by the force theorem, a k-mesh 1.5 times as fine, with the couplings faded out by 36 Å, changed the mean-field temperature by a median 1%. It changed those stiffnesses and magnon speeds that we would give as values by a median 3%, and one in ten by over 14%, and it reversed the order's stability against small turns in 9 of the metals.", "The remaining notes are on the crystal's structure and ground state.", "Only some starts reach its moments, and DFT often gives such a metal moments that the real one lacks, so this one's may not be real."]}, "run_times": {"this_property": ["r²SCAN single point (16 atoms, 72 k-points, spin-polarised, light settings): 33 s on 4 vCPUs (AMD EPYC).", "r²SCAN single point with exchange couplings (16 atoms, 384 k-points, spin-polarised): 12 min on 16 vCPUs (Intel Xeon).", "UppASD, classical Heisenberg Monte Carlo temperature scan with the model's ground state and spin waves (4 spins and 1,872 couplings per cell, supercells of some thousands of spins): 8.0 min on 2 vCPUs (AMD EPYC).", "Together these used 3.5 vCPU-hours."]}}